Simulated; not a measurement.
{"formula": "Ti3FeRu4", "space_group": "P4/mmm", "property": "Bader charges", "method": {"name": "r²SCAN, with Bader's analysis of the density", "program": "our DFT code", "known_error": "In our tests on over 100 crystals, our DFT code's and VASP's mean charges of an element differed by 0.01 e in the median, and by about 0.3 e at most, in perchlorates, where our DFT code's match a calculation with all the electrons."}, "notes": ["Sites are numbered by element in the order of the structure's list, and are given only where an element's atoms differ by 0.05 e or more.", "A Bader charge is not an oxidation state: in a salt it's usually smaller, and in an alloy it also counts how the atoms share the space.", "Our own script averages the atoms' charges, and gives any maximum of the density on a bond between two like atoms of a non-metal or metalloid to those atoms.", "Electrons between the atoms, as in an electride, count as an atom's unless the density has a maximum there.", "The remaining notes are on the crystal's structure and ground state.", "r²SCAN puts the magnetic metals Cr, Fe and Co too low in energy beside many of their compounds, so one that has been made can seem unstable, most of all where that element is among its competing phases.", "r²SCAN can give a metal moments that are too large, or that the real one lacks, and can choose the wrong order."], "caution": "The crystal's structure or ground state is in some doubt; see the notes after the results.", "values": {"mean_charges_e": {"Ti": 1.45, "Fe": 0.52, "Ru": -1.22}, "charges_of_unlike_sites_e": {"Ru1": -1.4, "Ru2": -1.03}, "mean_basin_volumes_Å3": {"Ti": 9.0, "Fe": 10.8, "Ru": 18.8}}, "structure": {"cell": {"a": 3.059, "c": 12.085}, "sites": [["Ti", "1a", 0, 0, 0], ["Ti", "2g", 0, 0, 0.2562], ["Fe", "1b", 0, 0, 0.5], ["Ru", "2h", 0.5, 0.5, 0.1261], ["Ru", "2h", 0.5, 0.5, 0.3781]], "relaxed_in": "r²SCAN", "starting_structure": "a calculated one from the Alexandria database"}, "ground_state": {"method": "r²SCAN", "program": "our DFT code", "energy_above_hull_meV_per_atom": 12, "magnetic_order": "ferromagnetic", "kind_of_order_is_decided_in_this_method": false}, "notes_on_the_results": {"notes": ["The remaining notes are on the crystal's structure and ground state.", "The magnetic order is undecided, since the lowest states are too close to rank with confidence."]}, "run_times": {"this_property": ["Our DFT code, r²SCAN single point with Bader charges (8 atoms, 784 k-points, spin-polarised): 69 s on 4 vCPUs (AMD EPYC)."]}}